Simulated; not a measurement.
{"formula": "Y2Pd5Ge3", "space_group": "Cmc2_1", "property": "relaxed structure and formation energy", "method": {"name": "r²SCAN", "program": "dft", "known_error": "On alloys and other crystals with few anions or none in our tests, it missed measured formation enthalpies by 0.05 eV per atom and volumes by 1.5% on average. Its competing phases and elements may have used any of our builds. Put on one zero, their energies agreed within 0.13 meV per atom in nine of ten, but about one magnetic run in fifty ended in another state."}, "notes": ["The hull is built from a list of measured and predicted phases of these elements, in the same method. Most of those were relaxed by a learned potential and then loosely by DFT, which in a few left the potential's cell as it was.", "In our tests the cohesive energies of 22 transition metals missed by 0.4 eV per atom on average, and a compound carries its elements' errors in proportion.", "The states at the Fermi level are averaged over about 0.1 eV.", "A label such as Y1 counts that element's sites, in the structure's order.", "The formation energy is relative to hcp Y (ferromagnetic in r²SCAN, unlike the real metal; the moments lower that metal by about 40 meV per Y atom), fcc Pd (ferromagnetic in r²SCAN, unlike the real metal; the moments lower that metal by about 10 meV per Pd atom) and diamond Ge.", "Our list of phases has no other structure of this formula, so none was compared."], "values": {"formation_energy_eV_per_atom": -0.804, "energy_above_hull_meV_per_atom": 53, "cohesive_energy_eV_per_atom": 4.84, "band_gap_eV": 0.0, "states_at_fermi_level_per_eV_per_atom": 0.38, "unenhanced_sommerfeld_coefficient_mJ_per_K2_per_mol_of_atoms": 0.9, "density_g_per_cm3": 8.77, "volume_Å3_per_atom": 17.57, "magnetic_order": "none", "dimensions_of_bonding": 3, "is_polar": true, "nearest_neighbours_Å": {"Pd–Ge": 2.42, "Y–Ge": 2.85, "Y–Pd": 2.9}, "neighbours": {"Y1": "5 Ge (1 at 2.85, 2 at 2.97 and 2 at 3.13 Å), 8 Pd at 2.94 to 3.25 Å and 2 Y at 3.59 Å", "Y2": "10 Pd at 2.90 to 3.34 Å and 6 Ge (3 at 3.21, 2 at 3.24 and 1 at 3.32 Å) [1 more Ge at 3.97 Å]", "Pd1": "3 Ge (2 at 2.51 and 1 at 2.55 Å), 4 Y (2 at 2.90, 1 at 2.94 and 1 at 3.18 Å) and 3 Pd (2 at 2.98 and 1 at 3.07 Å)", "Pd2": "4 Ge (1 at 2.59, 2 at 2.72 and 1 at 3.16 Å), 6 Pd at 2.89 to 3.07 Å and 3 Y (2 at 3.15 and 1 at 3.28 Å)", "Pd3": "4 Ge (1 at 2.42, 1 at 2.50 and 2 at 2.51 Å), 3 Pd (1 at 2.89 and 2 at 2.92 Å) and 3 Y (1 at 2.98 and 2 at 3.01 Å)", "Pd4": "4 Ge (1 at 2.54, 1 at 2.67 and 2 at 2.71 Å), 3 Pd (1 at 2.84 and 2 at 2.91 Å) and 3 Y (2 at 3.25 and 1 at 3.34 Å)", "Pd5": "4 Ge (1 at 2.57, 1 at 2.66 and 2 at 2.72 Å), 3 Pd (1 at 2.84 and 2 at 2.98 Å) and 5 Y (2 at 3.07, 1 at 3.19 and 2 at 3.24 Å)", "Ge1": "7 Pd (6 at 2.50 to 2.72 and 1 at 3.16 Å) and 3 Y (1 at 2.85 and 2 at 3.24 Å) [1 more Y at 3.86 Å]", "Ge2": "7 Pd at 2.42 to 2.72 Å and 3 Y (2 at 3.21 and 1 at 3.32 Å) [1 more Y at 3.97 Å]", "Ge3": "5 Pd at 2.51 to 2.67 Å and 5 Y (2 at 2.97, 2 at 3.13 and 1 at 3.21 Å)"}, "shortest_distances_of_other_pairs_Å": {"Ge–Ge": 3.51}, "lowest_mixture_of_other_formulas": [{"formula": "YPd5Ge3", "space_group": "Pnma", "share_of_atoms": 0.45, "formation_energy_eV_per_atom": -0.719, "structure_is_by_analogy": true}, {"formula": "YPd2Ge", "space_group": "Pnma", "share_of_atoms": 0.4, "formation_energy_eV_per_atom": -0.938, "structure_is_from": "the Materials Project"}, {"formula": "YPdGe", "space_group": "Pmmn", "share_of_atoms": 0.15, "formation_energy_eV_per_atom": -1.053, "structure_is_by_analogy": true}], "energy_above_that_mixture_meV_per_atom": 53}, "structure": {"cell": {"a": 4.288, "b": 24.049, "c": 6.815}, "sites": [["Y", "4a", 0, 0.0234, 0], ["Y", "4a", 0, 0.3257, 0.0433], ["Pd", "4a", 0, 0.0951, 0.6073], ["Pd", "4a", 0, 0.1985, 0.8715], ["Pd", "4a", 0, 0.2228, 0.2861], ["Pd", "4a", 0, 0.3748, 0.5013], ["Pd", "4a", 0, 0.4448, 0.8372], ["Ge", "4a", 0, 0.1197, 0.2429], ["Ge", "4a", 0, 0.2724, 0.5945], ["Ge", "4a", 0, 0.4502, 0.214]], "relaxed_in": "r²SCAN", "before_relaxation": {"source": "a calculated one from the Alexandria database", "space_group": "Cmc2_1", "cell": {"a": 4.313, "b": 24.323, "c": 6.823}, "sites": [["Y", "4a", 0, 0.0234, 0], ["Y", "4a", 0, 0.3256, 0.043], ["Pd", "4a", 0, 0.0955, 0.6125], ["Pd", "4a", 0, 0.198, 0.8684], ["Pd", "4a", 0, 0.223, 0.2861], ["Pd", "4a", 0, 0.3759, 0.494], ["Pd", "4a", 0, 0.4443, 0.8357], ["Ge", "4a", 0, 0.1199, 0.24], ["Ge", "4a", 0, 0.2738, 0.5939], ["Ge", "4a", 0, 0.4516, 0.2118]]}}, "notes_on_the_results": {"notes": ["DFT reaches this structure both by itself and after a learned potential has taken the relaxation's first steps. No distortion of lower symmetry was looked for, except any that an order of spins or orbitals brings, so the crystal may be unstable against one.", "No lower state came from starting with parallel spins."]}, "run_times": {"relaxation_and_ground_state": ["The learned potential PET-MAD, first guess at the structure, which DFT may not use (20 atoms): 18 s on 4 vCPUs (Intel Xeon).", "r²SCAN single point, 3 runs (20 atoms): from 76 s (135 k-points, light settings) to 1.8 min (36 k-points, spin-polarised) on 4 vCPUs (Intel Xeon), summing to 4.5 min.", "r²SCAN single point, 3 runs (20 atoms): from 22 s to 44 s (both of those: 135 k-points, spin-polarised, light settings) on 16 vCPUs (Intel Xeon), summing to 1.8 min.", "r²SCAN relaxation, 2 runs (20 atoms): 27 s (60 k-points, 5 steps) and 42 s (120 k-points, 6 steps) on 16 vCPUs (Intel Xeon).", "r²SCAN single point with band energies (20 atoms, 120 k-points, bands at 123 k-points): 59 s on 16 vCPUs (Intel Xeon).", "Together these used 82 vCPU-minutes."]}}